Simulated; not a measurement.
{"formula": "Sc4BSe3", "space_group": "Cmmm", "property": "relaxed structure and formation energy", "method": {"name": "r²SCAN", "program": "dft", "known_error": "On compounds other than oxides and halides in our tests, it missed measured formation enthalpies by 0.06 eV per atom and volumes by 1.6% on average. Its competing phases and elements may have used any of our builds. Put on one zero, their energies agreed within 0.13 meV per atom in nine of ten, but about one magnetic run in fifty ended in another state."}, "notes": ["A learned potential took the relaxation's first steps, and DFT finished it. No distortion of lower symmetry was looked for, except any that an order of spins or orbitals brings, so the crystal may be unstable against one.", "The hull is built from a list of measured and predicted phases of these elements, in the same method. Most of those were relaxed by a learned potential and then loosely by DFT, which in a few left the potential's cell as it was.", "In our tests the cohesive energies of 22 transition metals missed by 0.4 eV per atom on average, and a compound carries its elements' errors in proportion.", "The states at the Fermi level are averaged over about 0.1 eV.", "A label such as Sc1 counts that element's sites, in the structure's order.", "Our list of phases has no other structure of this formula, so none was compared."], "values": {"formation_energy_eV_per_atom": -1.562, "energy_above_hull_meV_per_atom": 32, "cohesive_energy_eV_per_atom": 5.3, "band_gap_eV": 0.0, "states_at_fermi_level_per_eV_per_atom": 0.28, "unenhanced_sommerfeld_coefficient_mJ_per_K2_per_mol_of_atoms": 0.65, "density_g_per_cm3": 4.63, "volume_Å3_per_atom": 19.15, "magnetic_order": "none", "dimensions_of_bonding": 3, "is_polar": false, "nearest_neighbours_Å": {"Sc–B": 2.4, "Sc–Se": 2.69}, "neighbours": {"Sc1": "2 B at 2.49 Å, 4 Se (2 at 2.69 and 2 at 2.87 Å) and 5 Sc (1 at 3.30 and 4 at 3.46 Å) [ScB₂Se₄ octahedron, angles 81 to 97°]", "Sc2": "1 B at 2.40 Å, 5 Se (4 at 2.69 and 1 at 2.96 Å) and 4 Sc at 3.46 Å [ScBSe₅ octahedron, uneven bonds, angles 84 to 96°]", "B": "6 Sc (2 at 2.40 and 4 at 2.49 Å)", "Se1": "6 Sc (4 at 2.87 and 2 at 2.96 Å)", "Se2": "6 Sc at 2.69 Å"}, "lowest_mixture_of_other_formulas": [{"formula": "Sc6BSe5", "space_group": "C2/m", "share_of_atoms": 0.9, "formation_energy_eV_per_atom": -1.696, "structure_is_by_analogy": true}, {"formula": "ScB2", "space_group": "P6/mmm", "share_of_atoms": 0.075, "formation_energy_eV_per_atom": -0.903, "structure_is_from": "the Materials Project"}, {"formula": "Sc", "share_of_atoms": 0.025}], "energy_above_that_mixture_meV_per_atom": 32}, "structure": {"cell": {"a": 7.661, "b": 10.724, "c": 3.73}, "sites": [["Sc", "4g", 0.2844, 0, 0], ["Sc", "4j", 0, 0.2762, 0.5], ["B", "2c", 0.5, 0, 0.5], ["Se", "2d", 0, 0, 0.5], ["Se", "4e", 0.25, 0.25, 0]], "relaxed_in": "r²SCAN", "before_relaxation": {"source": "a calculated one from the Alexandria database", "space_group": "Cmmm", "cell": {"a": 7.677, "b": 10.751, "c": 3.739}, "sites": [["Sc", "4g", 0.2847, 0, 0], ["Sc", "4j", 0, 0.2762, 0.5], ["B", "2c", 0.5, 0, 0.5], ["Se", "2d", 0, 0, 0.5], ["Se", "4e", 0.25, 0.25, 0]]}}, "notes_on_the_results": {"notes": ["Through its 4 Se, Sc1 shares edges with 5 Sc, and corners with 10 Sc (Sc–Se–Sc 80 to 180°). Through its 5 Se, Sc2 shares edges with 8 Sc, and corners with 9 Sc (Sc–Se–Sc 80 to 180°). That count leaves out B.", "The formation energy is relative to hcp Sc (ferromagnetic in r²SCAN, unlike the real metal; the moments lower that metal by about 40 meV per Sc atom), α-rhombohedral B and trigonal Se.", "The relaxed crystal is itself among the listed phases, one from Alexandria.", "No lower state came from starting with parallel spins."]}, "run_times": {"relaxation_and_ground_state": ["The learned potential PET-MAD, first guess at the structure, which DFT may not use (8 atoms): 10 s on 4 vCPUs (AMD EPYC).", "r²SCAN single point, 5 runs (8 atoms): from 11 s (240 k-points, light settings) to 20 s (240 k-points, spin-polarised, light settings) on 4 vCPUs (AMD EPYC), summing to 77 s.", "r²SCAN relaxation (8 atoms, 250 k-points, 5 steps): 12 s on 16 vCPUs (AMD EPYC).", "r²SCAN single point with band energies (8 atoms, 300 k-points, bands at 246 k-points): 9 s on 16 vCPUs (AMD EPYC).", "Together these used 11 vCPU-minutes."]}}